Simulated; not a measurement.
{"formula": "La5Cu6", "space_group": "Cmmm", "property": "electric field gradients and quadrupole couplings", "method": {"name": "r²SCAN", "program": "dft", "known_error": "In our tests on 74 crystals, none a known magnet or with a U, 83 quadrupole couplings lay typically 10% from the measured ones, but small ones can be far off, and in four salts with nearly degenerate d orbitals Fe's Mössbauer splittings were mostly 1.6 to 3 times too large."}, "notes": ["The gradients are for atoms at rest. Vzz is the tensor's principal value of largest size. A coupling is the size of eQVzz/h, for the isotope's tabulated quadrupole moment Q (Stone, IAEA, INDC(NDS)-0833, 2021). A site's number counts its element's sites in the structure's order.", "The gradients are those of the magnetic state, whose order, uneven filling of the orbitals or slight distortion can give a site a gradient or an asymmetry that the structure's symmetry forbids. Where it makes a site's atoms differ, the largest is given. An NQR line leaves out the hyperfine field of that order, which would split it."], "caution": "Some of these results are doubtful; see the notes after them.", "values": {"sites": {"La1": {"Vzz_1e21_V_per_m2": -1.98, "asymmetry": 0.5, "isotope": "139La", "quadrupole_coupling_size_MHz": 9.85, "highest_NQR_line_MHz": 2.06}, "La2": {"Vzz_1e21_V_per_m2": -3.14, "asymmetry": 0.39, "isotope": "139La", "quadrupole_coupling_size_MHz": 15.6, "highest_NQR_line_MHz": 3.3}, "La3": {"Vzz_1e21_V_per_m2": -5.51, "asymmetry": 0.09, "isotope": "139La", "quadrupole_coupling_size_MHz": 27.4, "highest_NQR_line_MHz": 5.88}, "Cu1": {"Vzz_1e21_V_per_m2": 5.21, "asymmetry": 0.53, "Vzz_axis": "along c", "isotope": "63Cu", "quadrupole_coupling_size_MHz": 27.7, "highest_NQR_line_MHz": 14.5}, "Cu2": {"Vzz_1e21_V_per_m2": 5.35, "asymmetry": 0.37, "Vzz_axis": "along c", "isotope": "63Cu", "quadrupole_coupling_size_MHz": 28.5, "highest_NQR_line_MHz": 14.5}, "Cu3": {"Vzz_1e21_V_per_m2": 6.07, "asymmetry": 0.28, "Vzz_axis": "along c", "isotope": "63Cu", "quadrupole_coupling_size_MHz": 32.3, "highest_NQR_line_MHz": 16.4}}}, "structure": {"cell": {"a": 4.382, "b": 30.736, "c": 3.905}, "sites": [["La", "2a", 0, 0, 0], ["La", "4i", 0, 0.386, 0], ["La", "4j", 0, 0.1966, 0.5], ["Cu", "4i", 0, 0.2725, 0], ["Cu", "4j", 0, 0.0816, 0.5], ["Cu", "4j", 0, 0.4601, 0.5]], "relaxed_in": "r²SCAN", "starting_structure": "a calculated one from the Alexandria database"}, "ground_state": {"method": "r²SCAN", "program": "dft", "energy_above_hull_meV_per_atom": 16, "magnetic_order": "ferromagnetic", "kind_of_order_is_decided_in_this_method": false}, "notes_on_the_results": {"notes": ["By Löwdin's projections, Cu1's d orbitals hold 9.69 electrons, and dxy + dx²−y² − (dxz + dyz)/2 − dz² is 0.00, with z along the axis of Vzz; Cu2's d orbitals hold 9.71 electrons, and dxy + dx²−y² − (dxz + dyz)/2 − dz² is 0.00, with z along the axis of Vzz; Cu3's d orbitals hold 9.72 electrons, and dxy + dx²−y² − (dxz + dyz)/2 − dz² is 0.00, with z along the axis of Vzz. These counts move charge from anions to cations, so they compare only between sites with like neighbours, and to about 0.03 electron. A positive imbalance makes Vzz more positive, but uneven p orbitals, which aren't counted, often outweigh it.", "At La1, La2 and La3, a coarser mesh of k-points may change the gradient by up to a quarter, or by 0.04 × 10²¹ V/m² where it is small.", "The remaining notes are on the crystal's structure and ground state.", "The magnetic order is undecided, since a rougher run with opposed spins, which are slight within the atomic spheres, ended near or below parallel spins and wasn't followed up. DFT often gives a metal weak moments that the real one lacks, so this one's may not be real."]}, "run_times": {"this_property": ["r²SCAN single point with electric field gradients, 2 runs (11 atoms, spin-polarised): 94 s (336 k-points) and 1.8 min (720 k-points) on 16 vCPUs (AMD EPYC).", "r²SCAN single point (11 atoms, 336 k-points, spin-polarised): 89 s on 16 vCPUs (AMD EPYC).", "Together these used 77 vCPU-minutes."]}}